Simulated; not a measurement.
{"formula": "PdAgZn2", "space_group": "P2/m", "property": "plasma frequency and Fermi velocity", "method": {"name": "r²SCAN", "program": "The DFT code and BoltzTraP2 26.3.1", "known_error": "In our tests on 28 metals, its plasma frequencies missed the measured ones by 13% in the median and were mostly too high, most of all in the magnets Fe and FeSn, at 1.7 and 2.6 times the measured."}, "notes": ["BoltzTraP2 interpolated the bands from 1300 irreducible k-points. The sums over the Fermi surface are at 300 K, without spin–orbit coupling. The plasma frequency is Drude's, unscreened. All electrons are taken to have one mean free path λ, which isn't calculated. Correlations that make electrons heavier are left out."], "structure": {"cell": {"a": 4.455, "b": 2.952, "c": 8.985, "beta": 94.55}, "sites": [["Pd", "2m", 0.2316, 0, 0.3815], ["Ag", "2m", 0.236, 0, 0.884], ["Zn", "2n", 0.2682, 0.5, 0.623], ["Zn", "2n", 0.2663, 0.5, 0.1438]], "relaxed_in": "r²SCAN", "starting_structure": "a calculated one from the Alexandria database"}, "values": {"plasma_frequency_eV": 7.22, "rms_fermi_velocity_1e5_m_per_s": 10.1, "resistivity_times_mean_free_path_1e-16_ohm_m2": 10.1, "lowest_plasma_frequency_eV": 6.46, "highest_plasma_frequency_eV": 7.97, "resistivity_times_mean_free_path_along_best_axis_1e-16_ohm_m2": 8.7, "resistivity_times_mean_free_path_along_worst_axis_1e-16_ohm_m2": 11.6}, "ground_state": {"method": "r²SCAN", "program": "dft", "energy_above_hull_meV_per_atom": 36, "magnetic_order": "none"}, "notes_on_the_results": {"notes": ["The plasma frequency is 7.97 eV at 15° from a, 7.15 at 15° from the normal to the ab plane and 6.46 along b, with a root mean square of 7.22. On their own k-mesh, these sums have 0.29 states per eV and atom at the Fermi level.", "The resistivity times λ is 8.70 × 10⁻¹⁶ Ω m² at 16° from a, 10.6 at 16° from the normal to the ab plane and 11.6 along b, with a harmonic mean of 10.1."]}, "run_times": {"this_property": ["r²SCAN single point with band energies, 5 runs (8 atoms, 396 k-points): from 8 s (bands at 174 k-points) to 19 s (bands at 1,300 k-points) on 16 vCPUs (AMD EPYC), summing to 66 s.", "BoltzTraP2, band interpolation and Boltzmann transport, 3 runs (8 atoms, 6 bands): from 12 s (174 irreducible k-points) to 18 s (1,300 irreducible k-points) on 4 vCPUs (Intel Xeon), summing to 44 s.", "Together these used 21 vCPU-minutes."]}}